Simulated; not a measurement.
{"formula": "LiBr·H2O", "space_group": "Cmcm", "property": "band gap", "method": {"name": "HSE06, without phonons or spin–orbit coupling, but for the values that name the coupling", "program": "dft"}, "notes": ["Coordinates of k are in the reciprocal axes of the conventional cell."], "values": {"band_gap_eV": 5.73, "gap_type": "direct", "valence_top_at": "Γ", "conduction_bottom_at": "Γ", "least_direct_gap_eV": 5.73, "band_gap_with_spin_orbit_eV": 5.7}, "structure": {"cell": {"a": 8.062, "b": 7.97, "c": 7.898}, "sites": [["Li", "4a", 0, 0, 0], ["Li", "4c", 0, 0.3068, 0.25], ["O", "8f", 0, 0.2573, -0.0013], ["H", "16h", 0.0946, 0.3056, 0.5614], ["Br", "8g", 0.2432, 0.0258, 0.25]], "relaxed_in": "r²SCAN", "starting_structure": "a measured one from the Crystallography Open Database"}, "ground_state": {"method": "r²SCAN", "program": "dft", "energy_above_hull_meV_per_atom": 0, "band_gap_eV": 5.13, "magnetic_order": "none"}, "notes_on_the_results": {"notes": ["The valence bands are as high at a point near k = (1, 0, 0.11), to within 0.01 eV.", "The gap with spin–orbit coupling is HSE06's, less the 0.03 eV that the coupling takes from the gap in r²SCAN on this structure."], "on_the_method": {"known_error": "In our tests on crystals other than halides to which it gave 4 to 6 eV, HSE06 missed 14 measured band gaps by 0.4 eV on average, nearly always too narrow, and 28 edges of absorption by as much, either way."}}, "run_times": {"this_property": ["HSE06 single point with band energies (20 atoms, 32 k-points, bands at 1 k-point): 10 s on 16 vCPUs (AMD EPYC).", "r²SCAN+SOC single point with band energies (20 atoms, 32 k-points, with a search for the band edges over many further k-points): 7 s on 16 vCPUs (AMD EPYC).", "Together these used 4.5 vCPU-minutes.", "Of these, the runs added for a study of the band edges with spin–orbit coupling (methods run: r²SCAN+SOC) used 1.9 vCPU-minutes.", "A calculation may also rest on runs that weren't added for it."]}}